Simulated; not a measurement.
{"formula": "MoCoP", "space_group": "Pnma", "property": "electric field gradients and quadrupole couplings", "method": {"name": "r²SCAN", "program": "dft", "known_error": "In our tests on 74 crystals, none a known magnet or with a U, 83 quadrupole couplings lay typically 10% from the measured ones, but small ones can be far off, and in four salts with nearly degenerate d orbitals Fe's Mössbauer splittings were mostly 1.6 to 3 times too large."}, "notes": ["The gradients are for atoms at rest. Vzz is the tensor's principal value of largest size. A coupling is the size of eQVzz/h, for the isotope's tabulated quadrupole moment Q (Stone, IAEA, INDC(NDS)-0833, 2021).", "The gradients are those of the magnetic state, whose order, uneven filling of the orbitals or slight distortion can give a site a gradient or an asymmetry that the structure's symmetry forbids. Where it makes a site's atoms differ, the largest is given. An NQR line leaves out the hyperfine field of that order, which would split it."], "caution": "Some of these results are doubtful; see the notes after them.", "structure": {"cell": {"a": 5.79, "b": 3.71, "c": 6.676}, "sites": [["Mo", "4c", 0.0315, 0.25, 0.1694], ["Co", "4c", 0.1396, 0.25, 0.5668], ["P", "4c", 0.2674, 0.25, 0.8808]], "relaxed_in": "r²SCAN", "starting_structure": "a calculated one from the Materials Project"}, "values": {"sites": {"Mo": {"Vzz_1e21_V_per_m2": -9.61, "asymmetry": 0.23, "isotope": "95Mo", "quadrupole_coupling_size_MHz": 5.11, "highest_NQR_line_MHz": 1.52}, "Co": {"Vzz_1e21_V_per_m2": -1.23, "asymmetry": 0.65, "Vzz_axis": "at 26° to its shortest bond (to P)", "isotope": "59Co", "quadrupole_coupling_size_MHz": 12.5, "highest_NQR_line_MHz": 2.56}, "P": {"Vzz_1e21_V_per_m2": -2.08, "asymmetry": 0.53}}}, "ground_state": {"method": "r²SCAN", "program": "dft", "energy_above_hull_meV_per_atom": 0, "magnetic_order": "ferromagnetic", "kind_of_order_is_decided_in_this_method": false}, "notes_on_the_results": {"notes": ["By Löwdin's projections, Co's d orbitals hold 8.00 electrons, and dxy + dx²−y² − (dxz + dyz)/2 − dz² is −0.02, with z along the axis of Vzz. These counts move charge from anions to cations, so they compare only between sites with like neighbours, and to about 0.03 electron. A positive imbalance makes Vzz more positive, but uneven p orbitals, which aren't counted, often outweigh it.", "At Mo and P, a coarser mesh of k-points may change the gradient by up to a quarter, or by 0.04 × 10²¹ V/m² where it is small.", "The remaining notes are on the crystal's structure and ground state.", "The magnetic order is undecided, since the lowest states are too close to rank with confidence. DFT often gives a metal weak moments that the real one lacks, so this one's may not be real."]}, "run_times": {"this_property": ["r²SCAN single point with electric field gradients, 2 runs (12 atoms, spin-polarised): 52 s (600 k-points) and 98 s (1,344 k-points) on 16 vCPUs (AMD EPYC).", "r²SCAN single point (12 atoms, 600 k-points, spin-polarised): 48 s on 16 vCPUs (AMD EPYC).", "Together these used 53 vCPU-minutes."]}}